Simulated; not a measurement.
{"formula": "Cs2MgBr4", "space_group": "I4/mmm", "property": "electric field gradients and quadrupole couplings", "method": {"name": "r²SCAN+rVV10", "program": "dft", "known_error": "In our tests on 74 crystals, 83 quadrupole couplings of various elements lay typically 10% from the measured ones, and within 25% four times in five, though small ones can be far off."}, "notes": ["The gradients are for atoms at rest. Vzz is the tensor's principal value of largest size. A coupling is the size of eQVzz/h, for the isotope's tabulated quadrupole moment Q (Stone, IAEA, INDC(NDS)-0833, 2021). A site's number counts its element's sites in the structure's order.", "The remaining notes are on the crystal's structure and ground state.", "The gap of a halide in r²SCAN+rVV10 is typically 25 to 35% too narrow, by our tests."], "values": {"sites": {"Cs": {"Vzz_1e21_V_per_m2": -0.39, "asymmetry": 0.0, "isotope": "133Cs", "quadrupole_coupling_size_MHz": 0.032, "highest_NQR_line_MHz": 0.007}, "Mg": {"Vzz_1e21_V_per_m2": -0.61, "asymmetry": 0.0, "isotope": "25Mg", "quadrupole_coupling_size_MHz": 2.93, "highest_NQR_line_MHz": 0.88}, "Br1": {"Vzz_1e21_V_per_m2": 17.9, "asymmetry": 0.11, "Vzz_axis": "at right angles to c (towards a neighbouring Mg)", "isotope": "79Br", "quadrupole_coupling_size_MHz": 134, "highest_NQR_line_MHz": 67.0}, "Br2": {"Vzz_1e21_V_per_m2": 10.7, "asymmetry": 0.0, "Vzz_axis": "along c (towards a neighbouring Mg)", "isotope": "79Br", "quadrupole_coupling_size_MHz": 79.6, "highest_NQR_line_MHz": 39.8}}}, "structure": {"cell": {"a": 5.348, "c": 17.565}, "sites": [["Cs", "4e", 0, 0, 0.3566], ["Mg", "2a", 0, 0, 0], ["Br", "4c", 0, 0.5, 0], ["Br", "4e", 0, 0, 0.1523]], "relaxed_in": "r²SCAN+rVV10", "starting_structure": "a calculated one, made by putting other elements into a structure from the Materials Project or the Crystallography Open Database and relaxing it with the learned potential PET-OMat"}, "ground_state": {"method": "r²SCAN+rVV10", "program": "dft", "energy_above_hull_meV_per_atom": 14, "magnetic_order": "none"}, "notes_on_the_results": {"notes": ["By Löwdin's projections, Br1's p orbital along the axis of Vzz holds 1.84 electrons, and the two across it 1.87 each on average; Br2's p orbital along the axis of Vzz holds 1.82 electrons, and the two across it 1.86 each on average. These counts move charge from anions to cations, so they compare only between sites with like neighbours, and to about 0.03 electron. In our tests an imbalance of under 0.2 electron followed the gradient poorly."]}, "run_times": {"this_property": ["r²SCAN+rVV10 single point with electric field gradients (7 atoms, 147 k-points): 15 s on 4 vCPUs (Intel Xeon).", "r²SCAN+rVV10 single point (7 atoms, 147 k-points): 17 s on 4 vCPUs (Intel Xeon).", "Together these used 2.1 vCPU-minutes."]}}